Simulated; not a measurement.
{"material": "amorphous La₀.₇Hf₀.₃O₁.₄₁N₀.₁₆ on 4H-SiC", "family": "amorphous insulators on GaN and silicon carbide", "design": {"channel": "4H-SiC", "host": "La", "guest": "Hf", "share": 0.3, "nitrogen": 0.1}, "what": "one periodic stack of amorphous La₀.₇Hf₀.₃O₁.₄₁N₀.₁₆ and 4H-SiC(0001), with two interfaces", "formula": "Hf10La24C120H24N6O59Si120", "method": "Quenched from the melt with the learned potential PET-MAD, and partly relaxed in r²SCAN with the channel's inner planes held. The barriers use this stack's line-up, HSE06 edges for the channel, and dielectric-dependent PBE0 edges for the vibrating glass. The channel is two mirrored halves, whose backs are capped with hydrogen and face each other across a gap.", "check_against_measurements": {"summary": "Barriers for holes were compared with 18 photoemission values from three groups, mostly of simple oxides on GaN. A change of insulator within one group's values was 0.63 eV off, against 1.03 eV for predicting no change, but among the metal oxides alone it was hardly better than predicting no change. Barriers for electrons failed the same check (1.6 eV off, no better than no change), and oxynitrides, the interface's own dipole and the other properties are unchecked.", "properties": {"barrier for holes": {"bar": "missed, with an error in a change of 0.63 eV, where 0.5 was allowed and predicting no change gives 1.03", "least_change_taken_as_resolved": "0.65 eV"}}, "failed": {"barrier for electrons": "an error in a change of 1.63 eV, against a bar of 0.50 and 1.60 for predicting no change"}}, "known_limit": "Against 12 measured cases on GaN and SiC, ten of this method's conduction edges were within about 0.8 eV, as often high as low. MgO's was about 3 eV too low, and that of an oxide of Al and Ti 1.5 eV too high. So a change in the barrier for electrons between insulators was no better than predicting none.", "caveats": ["By our own rule, a cell is partly crystallised if its cations' strongest Bragg peak is over half a perfect crystal's. Glassy ones have 0.15 to 0.4 of it, and some lie between.", "The hybrid's gaps of these glasses can miss those of real films by about 2 eV either way. Silica's is 9.9 eV against a measured 8.9 (Afanas'ev and Stesmans, 2000), and MgO's barriers on GaN are 2.3 eV for holes and 0.1 for electrons, against a measured 1.2 and 2.8 (Supardan and colleagues, 2019)."], "quench_ps": 13.8, "partly_crystallised": false, "strongest_bragg_peak_of_the_cations": 0.385, "barriers_ev": {"electrons": -0.484, "holes": 1.95}, "r2scan_gap_at_one_k_point_ev": 1.867, "largest_force_left_ev_angstrom": 0.394, "structure_from_learned_potential": {"lattice_angstrom": [[9.228, 5.328, 0.0], [-9.228, 5.328, 0.0], [0.0, 0.0, 45.744]], "sites_fractional": [["Si", 0.003, 0.5075, 0.5988], ["Si", 0.1676, 0.8389, 0.5987], ["Si", 0.9957, 0.0023, 0.5981], ["Si", 0.1624, 0.3365, 0.5984], ["Si", 0.3341, 0.6684, 0.6], ["Si", 0.3322, 0.1704, 0.6006], ["Si", 0.5037, 0.501, 0.6017], ["Si", 0.6643, 0.8326, 0.6], ["Si", 0.4992, 0.0046, 0.6007], ["Si", 0.6738, 0.3379, 0.5984], ["Si", 0.8378, 0.6716, 0.5985], ["Si", 0.8305, 0.1668, 0.5988], ["C", 0.1693, 0.6715, 0.5854], ["C", 0.3338, 0.0049, 0.5861], ["C", 0.166, 0.1703, 0.5857], ["C", 0.3353, 0.5016, 0.5866], ["C", 0.4984, 0.836, 0.5864], ["C", 0.5016, 0.3348, 0.5866], ["C", 0.6671, 0.6669, 0.5857], ["C", 0.8296, 0.0008, 0.5851], ["C", 0.6658, 0.1672, 0.5852], ["C", 0.8374, 0.5056, 0.5848], ["C", 0.0018, 0.838, 0.5848], ["C", 0.9966, 0.3364, 0.5852], ["Si", 0.1673, 0.6676, 0.5441], ["Si", 0.3337, 0.0011, 0.5445], ["Si", 0.1669, 0.1674, 0.5443], ["Si", 0.3344, 0.5006, 0.5447], ["Si", 0.4996, 0.8339, 0.5447], ["Si", 0.5, 0.3336, 0.5448], ["Si", 0.6663, 0.6663, 0.5445], ["Si", 0.8322, 1.0, 0.544], ["Si", 0.6661, 0.1661, 0.5441], ["Si", 0.8341, 0.501, 0.5438], ["Si", 0.0002, 0.834, 0.5438], ["Si", 0.9991, 0.3337, 0.544], ["C", 0.1667, 0.5, 0.5304], ["C", 0.3333, 0.8333, 0.5304], ["C", 0.1667, 1.0, 0.5304], ["C", 0.3333, 0.3333, 0.5304], ["C", 0.5, 0.6667, 0.5304], ["C", 0.5, 0.1667, 0.5304], ["C", 0.6667, 0.5, 0.5304], ["C", 0.8333, 0.8333, 0.5304], ["C", 0.6667, 1.0, 0.5304], ["C", 0.8333, 0.3333, 0.5304], ["C", 0.0, 0.6667, 0.5304], ["C", 0.0, 0.1667, 0.5304], ["Si", 0.1667, 0.5, 0.489], ["Si", 0.3333, 0.8333, 0.489], ["Si", 0.1667, 1.0, 0.489], ["Si", 0.3333, 0.3333, 0.489], ["Si", 0.5, 0.6667, 0.489], ["Si", 0.5, 0.1667, 0.489], ["Si", 0.6667, 0.5, 0.489], ["Si", 0.8333, 0.8333, 0.489], ["Si", 0.6667, 1.0, 0.489], ["Si", 0.8333, 0.3333, 0.489], ["Si", 0.0, 0.6667, 0.489], ["Si", 0.0, 0.1667, 0.489], ["C", 0.1667, 0.6667, 0.4752], ["C", 0.3333, 0.0, 0.4752], ["C", 0.1667, 0.1667, 0.4752], ["C", 0.3333, 0.5, 0.4752], ["C", 0.5, 0.8333, 0.4752], ["C", 0.5, 0.3333, 0.4752], ["C", 0.6667, 0.6667, 0.4752], ["C", 0.8333, 0.0, 0.4752], ["C", 0.6667, 0.1667, 0.4752], ["C", 0.8333, 0.5, 0.4752], ["C", 0.0, 0.8333, 0.4752], ["C", 0.0, 0.3333, 0.4752], ["Si", 0.1667, 0.6667, 0.4339], ["Si", 0.3333, 0.0, 0.4339], ["Si", 0.1667, 0.1667, 0.4339], ["Si", 0.3333, 0.5, 0.4339], ["Si", 0.5, 0.8333, 0.4339], ["Si", 0.5, 0.3333, 0.4339], ["Si", 0.6667, 0.6667, 0.4339], ["Si", 0.8333, 0.0, 0.4339], ["Si", 0.6667, 0.1667, 0.4339], ["Si", 0.8333, 0.5, 0.4339], ["Si", 0.0, 0.8333, 0.4339], ["Si", 0.0, 0.3333, 0.4339], ["C", 1.0, 0.5, 0.4203], ["C", 0.1667, 0.8333, 0.4203], ["C", 0.0, 0.0, 0.4203], ["C", 0.1667, 0.3333, 0.4203], ["C", 0.3333, 0.6667, 0.4203], ["C", 0.3333, 0.1667, 0.4203], ["C", 0.5, 0.5, 0.4203], ["C", 0.6667, 0.8333, 0.4203], ["C", 0.5, 1.0, 0.4203], ["C", 0.6667, 0.3333, 0.4203], ["C", 0.8333, 0.6667, 0.4203], ["C", 0.8333, 0.1667, 0.4203], ["Si", 1.0, 0.5, 0.3789], ["Si", 0.1667, 0.8333, 0.3789], ["Si", 0.0, 0.0, 0.3789], ["Si", 0.1667, 0.3333, 0.3789], ["Si", 0.3333, 0.6667, 0.3789], ["Si", 0.3333, 0.1667, 0.3789], ["Si", 0.5, 0.5, 0.3789], ["Si", 0.6667, 0.8333, 0.3789], ["Si", 0.5, 1.0, 0.3789], ["Si", 0.6667, 0.3333, 0.3789], ["Si", 0.8333, 0.6667, 0.3789], ["Si", 0.8333, 0.1667, 0.3789], ["C", 0.1667, 0.6667, 0.3651], ["C", 0.3333, 0.0, 0.3651], ["C", 0.1667, 0.1667, 0.3651], ["C", 0.3333, 0.5, 0.3651], ["C", 0.5, 0.8333, 0.3651], ["C", 0.5, 0.3333, 0.3651], ["C", 0.6667, 0.6667, 0.3651], ["C", 0.8333, 0.0, 0.3651], ["C", 0.6667, 0.1667, 0.3651], ["C", 0.8333, 0.5, 0.3651], ["C", 0.0, 0.8333, 0.3651], ["C", 0.0, 0.3333, 0.3651], ["H", 0.1667, 0.6667, 0.3417], ["H", 0.3333, 0.0, 0.3417], ["H", 0.1667, 0.1667, 0.3417], ["H", 0.3333, 0.5, 0.3417], ["H", 0.5, 0.8333, 0.3417], ["H", 0.5, 0.3333, 0.3417], ["H", 0.6667, 0.6667, 0.3417], ["H", 0.8333, 0.0, 0.3417], ["H", 0.6667, 0.1667, 0.3417], ["H", 0.8333, 0.5, 0.3417], ["H", 0.0, 0.8333, 0.3417], ["H", 0.0, 0.3333, 0.3417], ["Si", 0.9937, 0.492, 0.0014], ["Si", 0.1672, 0.8335, 0.9993], ["Si", 0.0018, 0.001, 0.9994], ["Si", 0.1581, 0.3298, 0.0006], ["Si", 0.3308, 0.6639, 0.9972], ["Si", 0.3332, 0.1743, 0.9999], ["Si", 0.5029, 0.5031, 0.0004], ["Si", 0.6739, 0.8301, 0.0004], ["Si", 0.4974, 0.0072, 0.9986], ["Si", 0.6653, 0.3399, 0.0024], ["Si", 0.8357, 0.6654, 0.0003], ["Si", 0.821, 0.1596, 0.9978], ["C", 0.1659, 0.6648, 0.0127], ["C", 0.3314, 0.0027, 0.0129], ["C", 0.1643, 0.1666, 0.0138], ["C", 0.3305, 0.4994, 0.0127], ["C", 0.5013, 0.8353, 0.0103], ["C", 0.4979, 0.3358, 0.0149], ["C", 0.6696, 0.6658, 0.0148], ["C", 0.8345, 0.0005, 0.0131], ["C", 0.6623, 0.1682, 0.0138], ["C", 0.8338, 0.5017, 0.0151], ["C", 0.0013, 0.8346, 0.0133], ["C", 0.9912, 0.3255, 0.0142], ["Si", 0.1669, 0.6663, 0.0545], ["Si", 0.3332, 0.0007, 0.0546], ["Si", 0.166, 0.1664, 0.0551], ["Si", 0.3326, 0.5002, 0.0545], ["Si", 0.5, 0.8337, 0.0539], ["Si", 0.4993, 0.3336, 0.0555], ["Si", 0.6674, 0.6665, 0.0555], ["Si", 0.8341, 0.0006, 0.0547], ["Si", 0.6659, 0.1666, 0.055], ["Si", 0.8335, 0.5006, 0.0557], ["Si", 0.0003, 0.8337, 0.0548], ["Si", 0.998, 0.3313, 0.0551], ["C", 0.1667, 0.5, 0.0687], ["C", 0.3333, 0.8333, 0.0687], ["C", 0.1667, 1.0, 0.0687], ["C", 0.3333, 0.3333, 0.0687], ["C", 0.5, 0.6667, 0.0687], ["C", 0.5, 0.1667, 0.0687], ["C", 0.6667, 0.5, 0.0687], ["C", 0.8333, 0.8333, 0.0687], ["C", 0.6667, 1.0, 0.0687], ["C", 0.8333, 0.3333, 0.0687], ["C", 0.0, 0.6667, 0.0687], ["C", 0.0, 0.1667, 0.0687], ["Si", 0.1667, 0.5, 0.1101], ["Si", 0.3333, 0.8333, 0.1101], ["Si", 0.1667, 1.0, 0.1101], ["Si", 0.3333, 0.3333, 0.1101], ["Si", 0.5, 0.6667, 0.1101], ["Si", 0.5, 0.1667, 0.1101], ["Si", 0.6667, 0.5, 0.1101], ["Si", 0.8333, 0.8333, 0.1101], ["Si", 0.6667, 1.0, 0.1101], ["Si", 0.8333, 0.3333, 0.1101], ["Si", 0.0, 0.6667, 0.1101], ["Si", 0.0, 0.1667, 0.1101], ["C", 0.1667, 0.6667, 0.1239], ["C", 0.3333, 0.0, 0.1239], ["C", 0.1667, 0.1667, 0.1239], ["C", 0.3333, 0.5, 0.1239], ["C", 0.5, 0.8333, 0.1239], ["C", 0.5, 0.3333, 0.1239], ["C", 0.6667, 0.6667, 0.1239], ["C", 0.8333, 0.0, 0.1239], ["C", 0.6667, 0.1667, 0.1239], ["C", 0.8333, 0.5, 0.1239], ["C", 0.0, 0.8333, 0.1239], ["C", 0.0, 0.3333, 0.1239], ["Si", 0.1667, 0.6667, 0.1651], ["Si", 0.3333, 0.0, 0.1651], ["Si", 0.1667, 0.1667, 0.1651], ["Si", 0.3333, 0.5, 0.1651], ["Si", 0.5, 0.8333, 0.1651], ["Si", 0.5, 0.3333, 0.1651], ["Si", 0.6667, 0.6667, 0.1651], ["Si", 0.8333, 0.0, 0.1651], ["Si", 0.6667, 0.1667, 0.1651], ["Si", 0.8333, 0.5, 0.1651], ["Si", 0.0, 0.8333, 0.1651], ["Si", 0.0, 0.3333, 0.1651], ["C", 1.0, 0.5, 0.1788], ["C", 0.1667, 0.8333, 0.1788], ["C", 0.0, 0.0, 0.1788], ["C", 0.1667, 0.3333, 0.1788], ["C", 0.3333, 0.6667, 0.1788], ["C", 0.3333, 0.1667, 0.1788], ["C", 0.5, 0.5, 0.1788], ["C", 0.6667, 0.8333, 0.1788], ["C", 0.5, 1.0, 0.1788], ["C", 0.6667, 0.3333, 0.1788], ["C", 0.8333, 0.6667, 0.1788], ["C", 0.8333, 0.1667, 0.1788], ["Si", 1.0, 0.5, 0.2202], ["Si", 0.1667, 0.8333, 0.2202], ["Si", 0.0, 0.0, 0.2202], ["Si", 0.1667, 0.3333, 0.2202], ["Si", 0.3333, 0.6667, 0.2202], ["Si", 0.3333, 0.1667, 0.2202], ["Si", 0.5, 0.5, 0.2202], ["Si", 0.6667, 0.8333, 0.2202], ["Si", 0.5, 1.0, 0.2202], ["Si", 0.6667, 0.3333, 0.2202], ["Si", 0.8333, 0.6667, 0.2202], ["Si", 0.8333, 0.1667, 0.2202], ["C", 0.1667, 0.6667, 0.234], ["C", 0.3333, 0.0, 0.234], ["C", 0.1667, 0.1667, 0.234], ["C", 0.3333, 0.5, 0.234], ["C", 0.5, 0.8333, 0.234], ["C", 0.5, 0.3333, 0.234], ["C", 0.6667, 0.6667, 0.234], ["C", 0.8333, 0.0, 0.234], ["C", 0.6667, 0.1667, 0.234], ["C", 0.8333, 0.5, 0.234], ["C", 0.0, 0.8333, 0.234], ["C", 0.0, 0.3333, 0.234], ["H", 0.1667, 0.6667, 0.2573], ["H", 0.3333, 0.0, 0.2573], ["H", 0.1667, 0.1667, 0.2573], ["H", 0.3333, 0.5, 0.2573], ["H", 0.5, 0.8333, 0.2573], ["H", 0.5, 0.3333, 0.2573], ["H", 0.6667, 0.6667, 0.2573], ["H", 0.8333, 0.0, 0.2573], ["H", 0.6667, 0.1667, 0.2573], ["H", 0.8333, 0.5, 0.2573], ["H", 0.0, 0.8333, 0.2573], ["H", 0.0, 0.3333, 0.2573], ["Hf", 0.8731, 0.8262, 0.9369], ["La", 0.1248, 0.026, 0.6684], ["O", 0.3868, 0.785, 0.691], ["O", 0.2799, 0.3533, 0.8437], ["O", 0.1215, 0.6395, 0.8506], ["O", 0.5122, 0.1904, 0.9088], ["O", 0.5505, 0.5001, 0.7874], ["La", 0.0391, 0.9221, 0.7849], ["O", 0.6956, 0.8179, 0.9649], ["O", 0.3298, 0.2221, 0.7016], ["O", 0.8076, 0.0845, 0.7315], ["O", 0.7724, 0.4903, 0.8544], ["O", 0.101, 0.2017, 0.7834], ["O", 0.1685, 0.8417, 0.635], ["O", 0.5371, 0.1038, 0.714], ["O", 0.699, 0.3445, 0.6333], ["O", 0.6521, 0.9792, 0.8273], ["O", 0.2601, 0.7614, 0.7548], ["La", 0.079, 0.2641, 0.7334], ["Hf", 0.1238, 0.1674, 0.8617], ["O", 0.8216, 0.9213, 0.7808], ["La", 0.5347, 0.3627, 0.8739], ["La", 0.8702, 0.1529, 0.8022], ["O", 0.1585, 0.4888, 0.9012], ["O", 0.3217, 0.5004, 0.7261], ["Hf", 0.958, 0.3389, 0.6619], ["O", 0.3325, 0.6634, 0.9605], ["La", 0.3396, 0.4236, 0.9338], ["N", 0.661, 0.8246, 0.637], ["O", 0.7142, 0.8034, 0.695], ["N", 0.1954, 0.1872, 0.9023], ["O", 0.8169, 0.7051, 0.7439], ["O", 0.7535, 0.7947, 0.8474], ["La", 0.959, 0.7498, 0.8577], ["La", 0.6071, 0.7402, 0.8028], ["O", 0.0539, 0.2453, 0.6843], ["O", 0.6996, 0.3989, 0.7455], ["O", 0.4916, 0.0237, 0.9616], ["O", 0.3324, 0.1934, 0.9645], ["Hf", 0.3768, 0.7061, 0.7304], ["Hf", 0.2009, 0.7143, 0.6634], ["O", 0.3258, 0.1712, 0.6369], ["N", 0.5111, 0.4983, 0.6401], ["La", 0.5501, 0.8594, 0.9368], ["O", 0.5245, 0.8536, 0.8847], ["La", 0.942, 0.4009, 0.8669], ["La", 0.575, 0.5212, 0.7343], ["La", 0.7401, 0.4341, 0.7999], ["O", 0.6933, 0.5256, 0.691], ["La", 0.3101, 0.4473, 0.6688], ["La", 0.0702, 0.6287, 0.9328], ["Hf", 0.7271, 0.2234, 0.7363], ["O", 0.1029, 0.5311, 0.6877], ["La", 0.3002, 0.0099, 0.7274], ["N", 0.9994, 0.7965, 0.908], ["Hf", 0.6663, 0.2241, 0.9399], ["O", 0.1726, 0.8341, 0.9635], ["O", 0.8318, 0.3226, 0.9119], ["O", 0.663, 0.1658, 0.7801], ["O", 0.5103, 0.2417, 0.8258], ["O", 0.5023, 0.0151, 0.6367], ["La", 0.5484, 0.2761, 0.6692], ["O", 0.3758, 0.6949, 0.8143], ["La", 0.6419, 0.9705, 0.6691], ["O", 0.567, 0.761, 0.7485], ["O", 0.9281, 0.387, 0.8151], ["O", 0.1145, 0.0047, 0.8363], ["Hf", 0.7316, 0.9455, 0.8674], ["O", 0.0177, 0.5207, 0.6354], ["O", 0.9457, 0.3817, 0.7488], ["O", 0.7894, 0.9302, 0.9106], ["O", 0.0047, 0.9966, 0.9621], ["O", 0.8505, 0.6802, 0.6343], ["O", 0.1431, 0.3418, 0.634], ["O", 0.8305, 0.1706, 0.6354], ["O", 0.1404, 0.3192, 0.965], ["O", 0.6653, 0.3583, 0.9669], ["O", 0.9875, 0.0021, 0.6334], ["La", 0.9723, 0.2025, 0.9277], ["La", 0.3358, 0.2865, 0.7999], ["N", 0.7849, 0.1371, 0.9606], ["O", 0.3224, 0.6617, 0.6364], ["O", 0.8076, 0.3144, 0.6925], ["La", 0.2613, 0.0354, 0.9278], ["Hf", 0.6939, 0.6725, 0.6578], ["Hf", 0.8052, 0.8882, 0.7342], ["O", 0.9768, 0.4708, 0.9664], ["O", 0.0263, 0.9992, 0.7316], ["O", 0.5157, 0.515, 0.9654], ["N", 0.9217, 0.1505, 0.8613], ["La", 0.3437, 0.6161, 0.8663], ["O", 0.9655, 0.686, 0.8016], ["O", 0.305, 0.0604, 0.7779], ["O", 0.4809, 0.5316, 0.8911], ["La", 0.9184, 0.5702, 0.716], ["La", 0.132, 0.6036, 0.7991], ["La", 0.4678, 0.0219, 0.8094], ["O", 0.1312, 0.813, 0.6941], ["O", 0.8505, 0.6699, 0.9643]]}, "structure_after_r2scan": {"lattice_angstrom": [[9.228, 5.328, 0.0], [-9.228, 5.328, 0.0], [0.0, 0.0, 45.744]], "sites_fractional": [["Si", 0.0036, 0.5045, 0.5995], ["Si", 0.1693, 0.836, 0.5989], ["Si", 0.9994, 0.0035, 0.5978], ["Si", 0.1643, 0.3369, 0.598], ["Si", 0.338, 0.6701, 0.5989], ["Si", 0.3325, 0.1682, 0.6001], ["Si", 0.5013, 0.4984, 0.6001], ["Si", 0.6683, 0.8311, 0.6], ["Si", 0.5024, 0.0042, 0.6005], ["Si", 0.6731, 0.3375, 0.5981], ["Si", 0.8396, 0.6708, 0.5988], ["Si", 0.8314, 0.1657, 0.599], ["C", 0.1694, 0.6691, 0.5856], ["C", 0.335, 0.0026, 0.5863], ["C", 0.1681, 0.1708, 0.5854], ["C", 0.3352, 0.5018, 0.5858], ["C", 0.503, 0.837, 0.5861], ["C", 0.5012, 0.3326, 0.5859], ["C", 0.6688, 0.6654, 0.5855], ["C", 0.832, 0.0007, 0.5852], ["C", 0.6675, 0.1676, 0.5853], ["C", 0.8391, 0.5049, 0.5852], ["C", 0.0038, 0.8373, 0.5852], ["C", 0.9975, 0.335, 0.5855], ["Si", 0.1668, 0.6669, 0.5441], ["Si", 0.3338, 0.0006, 0.5445], ["Si", 0.1673, 0.1676, 0.5441], ["Si", 0.3341, 0.5004, 0.5443], ["Si", 0.5007, 0.8343, 0.5446], ["Si", 0.4998, 0.333, 0.5444], ["Si", 0.6668, 0.6661, 0.5443], ["Si", 0.8324, 0.9999, 0.5441], ["Si", 0.6664, 0.1661, 0.5441], ["Si", 0.8347, 0.501, 0.544], ["Si", 0.0005, 0.8338, 0.544], ["Si", 0.9989, 0.3335, 0.544], ["C", 0.1667, 0.5, 0.5304], ["C", 0.3333, 0.8333, 0.5304], ["C", 0.1667, 1.0, 0.5304], ["C", 0.3333, 0.3333, 0.5304], ["C", 0.5, 0.6667, 0.5304], ["C", 0.5, 0.1667, 0.5304], ["C", 0.6667, 0.5, 0.5304], ["C", 0.8333, 0.8333, 0.5304], ["C", 0.6667, 1.0, 0.5304], ["C", 0.8333, 0.3333, 0.5304], ["C", 0.0, 0.6667, 0.5304], ["C", 0.0, 0.1667, 0.5304], ["Si", 0.1667, 0.5, 0.489], ["Si", 0.3333, 0.8333, 0.489], ["Si", 0.1667, 1.0, 0.489], ["Si", 0.3333, 0.3333, 0.489], ["Si", 0.5, 0.6667, 0.489], ["Si", 0.5, 0.1667, 0.489], ["Si", 0.6667, 0.5, 0.489], ["Si", 0.8333, 0.8333, 0.489], ["Si", 0.6667, 1.0, 0.489], ["Si", 0.8333, 0.3333, 0.489], ["Si", 0.0, 0.6667, 0.489], ["Si", 0.0, 0.1667, 0.489], ["C", 0.1667, 0.6667, 0.4752], ["C", 0.3333, 0.0, 0.4752], ["C", 0.1667, 0.1667, 0.4752], ["C", 0.3333, 0.5, 0.4752], ["C", 0.5, 0.8333, 0.4752], ["C", 0.5, 0.3333, 0.4752], ["C", 0.6667, 0.6667, 0.4752], ["C", 0.8333, 0.0, 0.4752], ["C", 0.6667, 0.1667, 0.4752], ["C", 0.8333, 0.5, 0.4752], ["C", 0.0, 0.8333, 0.4752], ["C", 0.0, 0.3333, 0.4752], ["Si", 0.1667, 0.6667, 0.4339], ["Si", 0.3333, 0.0, 0.4339], ["Si", 0.1667, 0.1667, 0.4339], ["Si", 0.3333, 0.5, 0.4339], ["Si", 0.5, 0.8333, 0.4339], ["Si", 0.5, 0.3333, 0.4339], ["Si", 0.6667, 0.6667, 0.4339], ["Si", 0.8333, 0.0, 0.4339], ["Si", 0.6667, 0.1667, 0.4339], ["Si", 0.8333, 0.5, 0.4339], ["Si", 0.0, 0.8333, 0.4339], ["Si", 0.0, 0.3333, 0.4339], ["C", 1.0, 0.5, 0.4203], ["C", 0.1667, 0.8333, 0.4203], ["C", 0.0, 0.0, 0.4203], ["C", 0.1667, 0.3333, 0.4203], ["C", 0.3333, 0.6667, 0.4203], ["C", 0.3333, 0.1667, 0.4203], ["C", 0.5, 0.5, 0.4203], ["C", 0.6667, 0.8333, 0.4203], ["C", 0.5, 1.0, 0.4203], ["C", 0.6667, 0.3333, 0.4203], ["C", 0.8333, 0.6667, 0.4203], ["C", 0.8333, 0.1667, 0.4203], ["Si", 1.0, 0.5, 0.3789], ["Si", 0.1667, 0.8333, 0.3789], ["Si", 0.0, 0.0, 0.3789], ["Si", 0.1667, 0.3333, 0.3789], ["Si", 0.3333, 0.6667, 0.3789], ["Si", 0.3333, 0.1667, 0.3789], ["Si", 0.5, 0.5, 0.3789], ["Si", 0.6667, 0.8333, 0.3789], ["Si", 0.5, 1.0, 0.3789], ["Si", 0.6667, 0.3333, 0.3789], ["Si", 0.8333, 0.6667, 0.3789], ["Si", 0.8333, 0.1667, 0.3789], ["C", 0.1667, 0.6667, 0.3651], ["C", 0.3333, 0.0, 0.3651], ["C", 0.1667, 0.1667, 0.3651], ["C", 0.3333, 0.5, 0.3651], ["C", 0.5, 0.8333, 0.3651], ["C", 0.5, 0.3333, 0.3651], ["C", 0.6667, 0.6667, 0.3651], ["C", 0.8333, 0.0, 0.3651], ["C", 0.6667, 0.1667, 0.3651], ["C", 0.8333, 0.5, 0.3651], ["C", 0.0, 0.8333, 0.3651], ["C", 0.0, 0.3333, 0.3651], ["H", 0.1667, 0.6667, 0.3417], ["H", 0.3333, 0.0, 0.3417], ["H", 0.1667, 0.1667, 0.3417], ["H", 0.3333, 0.5, 0.3417], ["H", 0.5, 0.8333, 0.3417], ["H", 0.5, 0.3333, 0.3417], ["H", 0.6667, 0.6667, 0.3417], ["H", 0.8333, 0.0, 0.3417], ["H", 0.6667, 0.1667, 0.3417], ["H", 0.8333, 0.5, 0.3417], ["H", 0.0, 0.8333, 0.3417], ["H", 0.0, 0.3333, 0.3417], ["Si", 0.9924, 0.4899, 0.0015], ["Si", 0.1653, 0.8298, 0.9997], ["Si", 0.001, 0.9974, 0.9994], ["Si", 0.1583, 0.3278, 0.0003], ["Si", 0.3294, 0.6617, 0.9975], ["Si", 0.3326, 0.1711, 0.9997], ["Si", 0.5015, 0.5014, 0.0004], ["Si", 0.6738, 0.8279, 0.0006], ["Si", 0.4963, 0.0027, 0.9988], ["Si", 0.6642, 0.337, 0.0021], ["Si", 0.8333, 0.6618, 0.0008], ["Si", 0.8216, 0.157, 0.9983], ["C", 0.1645, 0.6622, 0.0128], ["C", 0.3307, 0.9999, 0.0128], ["C", 0.164, 0.1642, 0.0135], ["C", 0.3296, 0.4973, 0.0127], ["C", 0.5009, 0.8325, 0.0105], ["C", 0.4973, 0.3338, 0.0146], ["C", 0.6678, 0.6633, 0.015], ["C", 0.8346, 0.9981, 0.0133], ["C", 0.6617, 0.1657, 0.0137], ["C", 0.8322, 0.4984, 0.0152], ["C", 0.9999, 0.8316, 0.0134], ["C", 0.9921, 0.3243, 0.014], ["Si", 0.1665, 0.6657, 0.0546], ["Si", 0.3331, 0.0004, 0.0546], ["Si", 0.1659, 0.1659, 0.0549], ["Si", 0.3323, 0.4996, 0.0545], ["Si", 0.5001, 0.8332, 0.054], ["Si", 0.4992, 0.3333, 0.0553], ["Si", 0.6671, 0.6659, 0.0555], ["Si", 0.8343, 0.0002, 0.0547], ["Si", 0.6658, 0.1663, 0.0549], ["Si", 0.8331, 0.5, 0.0557], ["Si", 0.0, 0.8333, 0.0549], ["Si", 0.998, 0.331, 0.055], ["C", 0.1667, 0.5, 0.0687], ["C", 0.3333, 0.8333, 0.0687], ["C", 0.1667, 1.0, 0.0687], ["C", 0.3333, 0.3333, 0.0687], ["C", 0.5, 0.6667, 0.0687], ["C", 0.5, 0.1667, 0.0687], ["C", 0.6667, 0.5, 0.0687], ["C", 0.8333, 0.8333, 0.0687], ["C", 0.6667, 1.0, 0.0687], ["C", 0.8333, 0.3333, 0.0687], ["C", 0.0, 0.6667, 0.0687], ["C", 0.0, 0.1667, 0.0687], ["Si", 0.1667, 0.5, 0.1101], ["Si", 0.3333, 0.8333, 0.1101], ["Si", 0.1667, 1.0, 0.1101], ["Si", 0.3333, 0.3333, 0.1101], ["Si", 0.5, 0.6667, 0.1101], ["Si", 0.5, 0.1667, 0.1101], ["Si", 0.6667, 0.5, 0.1101], ["Si", 0.8333, 0.8333, 0.1101], ["Si", 0.6667, 1.0, 0.1101], ["Si", 0.8333, 0.3333, 0.1101], ["Si", 0.0, 0.6667, 0.1101], ["Si", 0.0, 0.1667, 0.1101], ["C", 0.1667, 0.6667, 0.1239], ["C", 0.3333, 0.0, 0.1239], ["C", 0.1667, 0.1667, 0.1239], ["C", 0.3333, 0.5, 0.1239], ["C", 0.5, 0.8333, 0.1239], ["C", 0.5, 0.3333, 0.1239], ["C", 0.6667, 0.6667, 0.1239], ["C", 0.8333, 0.0, 0.1239], ["C", 0.6667, 0.1667, 0.1239], ["C", 0.8333, 0.5, 0.1239], ["C", 0.0, 0.8333, 0.1239], ["C", 0.0, 0.3333, 0.1239], ["Si", 0.1667, 0.6667, 0.1651], ["Si", 0.3333, 0.0, 0.1651], ["Si", 0.1667, 0.1667, 0.1651], ["Si", 0.3333, 0.5, 0.1651], ["Si", 0.5, 0.8333, 0.1651], ["Si", 0.5, 0.3333, 0.1651], ["Si", 0.6667, 0.6667, 0.1651], ["Si", 0.8333, 0.0, 0.1651], ["Si", 0.6667, 0.1667, 0.1651], ["Si", 0.8333, 0.5, 0.1651], ["Si", 0.0, 0.8333, 0.1651], ["Si", 0.0, 0.3333, 0.1651], ["C", 1.0, 0.5, 0.1788], ["C", 0.1667, 0.8333, 0.1788], ["C", 0.0, 0.0, 0.1788], ["C", 0.1667, 0.3333, 0.1788], ["C", 0.3333, 0.6667, 0.1788], ["C", 0.3333, 0.1667, 0.1788], ["C", 0.5, 0.5, 0.1788], ["C", 0.6667, 0.8333, 0.1788], ["C", 0.5, 1.0, 0.1788], ["C", 0.6667, 0.3333, 0.1788], ["C", 0.8333, 0.6667, 0.1788], ["C", 0.8333, 0.1667, 0.1788], ["Si", 1.0, 0.5, 0.2202], ["Si", 0.1667, 0.8333, 0.2202], ["Si", 0.0, 0.0, 0.2202], ["Si", 0.1667, 0.3333, 0.2202], ["Si", 0.3333, 0.6667, 0.2202], ["Si", 0.3333, 0.1667, 0.2202], ["Si", 0.5, 0.5, 0.2202], ["Si", 0.6667, 0.8333, 0.2202], ["Si", 0.5, 1.0, 0.2202], ["Si", 0.6667, 0.3333, 0.2202], ["Si", 0.8333, 0.6667, 0.2202], ["Si", 0.8333, 0.1667, 0.2202], ["C", 0.1667, 0.6667, 0.234], ["C", 0.3333, 0.0, 0.234], ["C", 0.1667, 0.1667, 0.234], ["C", 0.3333, 0.5, 0.234], ["C", 0.5, 0.8333, 0.234], ["C", 0.5, 0.3333, 0.234], ["C", 0.6667, 0.6667, 0.234], ["C", 0.8333, 0.0, 0.234], ["C", 0.6667, 0.1667, 0.234], ["C", 0.8333, 0.5, 0.234], ["C", 0.0, 0.8333, 0.234], ["C", 0.0, 0.3333, 0.234], ["H", 0.1667, 0.6667, 0.2573], ["H", 0.3333, 0.0, 0.2573], ["H", 0.1667, 0.1667, 0.2573], ["H", 0.3333, 0.5, 0.2573], ["H", 0.5, 0.8333, 0.2573], ["H", 0.5, 0.3333, 0.2573], ["H", 0.6667, 0.6667, 0.2573], ["H", 0.8333, 0.0, 0.2573], ["H", 0.6667, 0.1667, 0.2573], ["H", 0.8333, 0.5, 0.2573], ["H", 0.0, 0.8333, 0.2573], ["H", 0.0, 0.3333, 0.2573], ["Hf", 0.8765, 0.8148, 0.937], ["La", 0.0913, 0.9649, 0.6688], ["O", 0.3772, 0.7828, 0.6929], ["O", 0.2583, 0.3214, 0.8409], ["O", 0.1152, 0.6118, 0.8505], ["O", 0.51, 0.1671, 0.9089], ["O", 0.5337, 0.4586, 0.7885], ["La", 0.0182, 0.8809, 0.7805], ["O", 0.6981, 0.8164, 0.9651], ["O", 0.3041, 0.1388, 0.6983], ["O", 0.7812, 0.0377, 0.7234], ["O", 0.7689, 0.4637, 0.8537], ["O", 0.0908, 0.1448, 0.7818], ["O", 0.1708, 0.831, 0.6355], ["O", 0.5452, 0.088, 0.7116], ["O", 0.6941, 0.3466, 0.6331], ["O", 0.6502, 0.9512, 0.8273], ["O", 0.211, 0.6706, 0.7493], ["La", 0.0678, 0.2064, 0.7314], ["Hf", 0.1151, 0.1387, 0.8615], ["O", 0.7951, 0.8886, 0.778], ["La", 0.5349, 0.3335, 0.8732], ["La", 0.8682, 0.1273, 0.8007], ["O", 0.1614, 0.468, 0.9016], ["O", 0.3155, 0.4304, 0.7214], ["Hf", 0.9747, 0.3224, 0.6623], ["O", 0.3286, 0.663, 0.9607], ["La", 0.3411, 0.401, 0.9333], ["N", 0.6699, 0.8159, 0.6369], ["O", 0.6778, 0.7548, 0.6946], ["N", 0.1922, 0.1657, 0.902], ["O", 0.8016, 0.6728, 0.7437], ["O", 0.747, 0.7648, 0.8458], ["La", 0.9567, 0.7262, 0.8568], ["La", 0.5896, 0.7066, 0.8009], ["O", 0.0432, 0.201, 0.6822], ["O", 0.713, 0.3755, 0.7464], ["O", 0.4916, 0.0151, 0.9617], ["O", 0.333, 0.188, 0.9641], ["Hf", 0.3267, 0.6269, 0.7226], ["Hf", 0.1998, 0.6888, 0.6615], ["O", 0.3242, 0.1671, 0.6366], ["N", 0.5008, 0.4883, 0.6379], ["La", 0.5479, 0.8464, 0.9372], ["O", 0.5181, 0.8219, 0.8844], ["La", 0.9376, 0.3751, 0.8669], ["La", 0.5634, 0.4839, 0.7347], ["La", 0.7295, 0.4006, 0.8002], ["O", 0.672, 0.4889, 0.6901], ["La", 0.3051, 0.3492, 0.6674], ["La", 0.0854, 0.619, 0.9332], ["Hf", 0.7312, 0.1947, 0.736], ["O", 0.1432, 0.5138, 0.6898], ["La", 0.3101, 0.9517, 0.7249], ["N", 0.0025, 0.7806, 0.9078], ["Hf", 0.667, 0.2139, 0.9407], ["O", 0.1691, 0.8268, 0.9638], ["O", 0.8275, 0.3056, 0.9114], ["O", 0.65, 0.1216, 0.778], ["O", 0.5014, 0.204, 0.8264], ["O", 0.5096, 0.0163, 0.6368], ["La", 0.5487, 0.2325, 0.6679], ["O", 0.3722, 0.6929, 0.8134], ["La", 0.6364, 0.9468, 0.6696], ["O", 0.5214, 0.6978, 0.7458], ["O", 0.918, 0.3558, 0.8154], ["O", 0.1098, 0.9809, 0.8355], ["Hf", 0.7254, 0.9136, 0.8668], ["O", 0.0211, 0.5116, 0.6369], ["O", 0.9384, 0.2995, 0.7547], ["O", 0.7853, 0.9074, 0.9102], ["O", 0.0039, 0.9896, 0.9618], ["O", 0.8506, 0.6769, 0.6351], ["O", 0.1482, 0.3447, 0.6338], ["O", 0.8303, 0.1684, 0.6358], ["O", 0.1417, 0.3165, 0.9645], ["O", 0.6628, 0.3507, 0.9664], ["O", 0.9971, 0.0093, 0.633], ["La", 0.9701, 0.185, 0.9282], ["La", 0.3212, 0.2324, 0.8004], ["N", 0.7863, 0.1316, 0.9611], ["O", 0.3359, 0.6748, 0.6349], ["O", 0.8295, 0.3082, 0.6942], ["La", 0.2611, 0.0195, 0.9285], ["Hf", 0.6786, 0.6468, 0.6569], ["Hf", 0.7714, 0.8467, 0.7327], ["O", 0.974, 0.467, 0.9663], ["O", 0.9916, 0.9506, 0.7286], ["O", 0.5119, 0.5155, 0.9652], ["N", 0.915, 0.1222, 0.8618], ["La", 0.3362, 0.5867, 0.8658], ["O", 0.9571, 0.6533, 0.8006], ["O", 0.2862, 0.9974, 0.7761], ["O", 0.4734, 0.4981, 0.8887], ["La", 0.9059, 0.5497, 0.7137], ["La", 0.1221, 0.5723, 0.7984], ["La", 0.4612, 0.9784, 0.8097], ["O", 0.1048, 0.7657, 0.6933], ["O", 0.8441, 0.6617, 0.9649]]}, "definitions": "The barrier for holes is the channel's valence edge less the insulator's, and that for electrons is the insulator's conduction edge less the channel's. By our own rule, the glass's valence edge passes over one filled level for every 20 anions, which in oxides usually puts it 0.2 to 0.7 eV under the highest, and with nitrogen can put it further. Its conduction edge passes over up to as many empty levels that are spread over fewer than ten atoms.", "run_times": ["r²SCAN and HSE06 on the channel's crystal (8 atoms): 8 s on 16 vCPUs (Intel Xeon).", "melt, quench and vibrations of the glass with PET-MAD, 6 runs (95 atoms): 1,809 to 1,897 s each on 4 vCPUs (AMD EPYC).", "r²SCAN relaxation of the glass in the DFT code, 6 runs (95 atoms): 233 to 1,600 s each on 16 vCPUs (AMD EPYC, Intel Xeon).", "levels of the glass in the DFT code, once with HSE06 and twice with dielectric-dependent PBE0, 6 runs (95 atoms): 340 to 609 s each on 16 vCPUs (AMD EPYC, Intel Xeon).", "melt and quench of the insulator on the channel with PET-MAD, 10 runs (267 atoms): 984 to 2,404 s each on 16 vCPUs (AMD EPYC).", "r²SCAN relaxation of the stack in the DFT code, 10 runs (363 atoms): 242 to 751 s each on 16 vCPUs (AMD EPYC, Intel Xeon)."]}